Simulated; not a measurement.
{"formula": "RbK2TlCl4", "space_group": "P2/m", "property": "band gap", "method": {"name": "HSE06, without phonons or spin–orbit coupling, but for the values that name the coupling", "program": "dft", "known_error": "In our tests on ten halides of Tl or Pb, HSE06 without spin–orbit coupling missed the measured gap by 0.3 eV on average, either way."}, "notes": ["The change that spin–orbit coupling makes to the gap is from HSE06 made self-consistent with it.", "In our tests on five halides of Tl or Pb, HSE06's gap with the coupling was 0.4 to 1.0 eV narrower than the measured one.", "Coordinates of k are in the reciprocal axes of the conventional cell."], "structure": {"cell": {"a": 7.736, "b": 4.471, "c": 7.815, "beta": 109.26}, "sites": [["Rb", "1a", 0, 0, 0], ["K", "1f", 0, 0.5, 0.5], ["K", "1g", 0.5, 0, 0.5], ["Tl", "1e", 0.5, 0.5, 0], ["Cl", "2m", 0.2483, 0, 0.7388], ["Cl", "2n", 0.2565, 0.5, 0.2623]], "relaxed_in": "r²SCAN+rVV10", "starting_structure": "a calculated one from the Alexandria database"}, "values": {"band_gap_eV": 5.12, "gap_type": "indirect", "valence_top_at": "zone-boundary point k = (0, 0, 0.5)", "conduction_bottom_at": "zone-boundary point k = (0.5, 0, 0)", "least_direct_gap_eV": 5.16, "least_direct_gap_at": "zone-boundary point k = (0.5, 0, 0)", "band_gap_with_spin_orbit_eV": 4.87, "least_direct_gap_with_spin_orbit_eV": 4.91}, "ground_state": {"method": "r²SCAN+rVV10", "program": "dft", "energy_above_hull_meV_per_atom": 12, "band_gap_eV": 4.49, "band_gap_with_spin_orbit_eV": 4.23, "magnetic_order": "none"}, "run_times": {"this_property": ["HSE06 single point with band energies, 2 runs (8 atoms): 10 s (18 k-points, bands at 2 k-points) and 13 s (30 k-points, bands at 9 k-points) on 16 vCPUs.", "HSE06+SOC single point with band energies (8 atoms, 18 k-points, bands at 2 k-points): 27 s on 16 vCPUs (AMD EPYC).", "Together these used 13 vCPU-minutes."]}}